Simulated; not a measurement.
{"material": "amorphous Si₀.₈Hf₀.₂O₂ on monolayer WSe₂", "family": "amorphous insulators on monolayer channels", "design": {"channel": "WSe2", "host": "Si", "guest": "Hf", "share": 0.2, "nitrogen": 0}, "what": "one periodic stack of amorphous Si₀.₈Hf₀.₂O₂ and monolayer WSe₂, with two interfaces", "formula": "Hf9W12H8O94Se24Si36", "method": "A stack is periodic, with one perfect trigonal prismatic sheet of 12 formula units between the two faces of a film of the insulator. The film was melted and quenched alone by the learned potential PET-MAD, with every mass set to 25 u, and four hydrogens on each face, which extra anions balance (two H₂O in an oxide). Restraints kept it within 21 Å, the anions apart, and each hydrogen on an anion near its face. That potential, with D3's dispersion, laid the sheet on the film and set the stack's height. Then r²SCAN+rVV10 relaxed its atoms for up to about eight steps at Γ, and r²SCAN at one other k-point lined up the sheet and the film's middle by the potentials at their atoms. The insulator's edges are medians over 6 cells of the glass alone, which PET-MAD quenched and r²SCAN relaxed. They are from PBE0 with 1/ε∞ of exact exchange, in one snapshot of PET-MAD's zero-point and 300 K vibrations. The sheet is cut from the 2H crystal, as r²SCAN+rVV10 relaxes that. Its edges are the free sheet's in HSE06, each moved as spin–orbit coupling moves r²SCAN's. The code is our DFT code, but for the crystal, the spin–orbit shifts and the glass's ε∞, which are VASP's.", "check_against_measurements": {"summary": "This method failed its check, against 20 barriers for holes by photoemission on MoS₂ and WS₂ of one or more layers. A change of insulator was 1.31 eV off (root mean square), where 0.5 was allowed and predicting no change gives 1.28. The values were 1.0 eV off, and the worst, one each of TiO₂ and ZnO, 2.5 eV. Three changes of channel on silica were 0.95 eV off, against 0.57. Six conduction edges by internal photoemission were from 0.4 eV too low to 1.4 eV too high. These figures are from before hydrogen was tethered to the anions in the melt. The channel's gap, which the barrier for electrons subtracts, is unchecked, as are the density, the permittivity and the bonds.", "properties": {}}, "caveats": ["The barriers rest on the dipoles of the film's faces, which the potential and the assumed amount of hydrogen set, and the standard errors leave that out. The potential feels no long-range field, and nothing keeps a film unpolarised. So a stack's barriers are for the film's middle, between faces whose own can differ by 2 eV. An insulator that is grown on a sheet may meet it quite differently, and its screening of the sheet's gap isn't included.", "A stack has a gap if r²SCAN gives it over 0.3 eV at its one k-point. The others are averaged in, and the mean is unsound if they are the majority.", "By our own rule, a cell is partly crystallised if its cations' strongest Bragg peak is over half a perfect crystal's. Glassy ones have 0.15 to 0.4 of it, and some lie between.", "The hybrid's gaps of these glasses can miss those of real films by about 2 eV either way. Silica's is 9.9 eV against a measured 8.9 (Afanas'ev and Stesmans, 2000).", "The quick quench leaves defects in some films, such as molecules of water, or silicon with under four anions."], "against_photoemission": "This very pair wasn't compared. In the check's SiO₂ on multilayer WSe₂, the insulator's conduction edge over the channel's valence edge is 0.41 eV below one group's measured value. This design may miss by another amount.", "this_stack": {"electron_barrier_ev": 1.725, "hole_barrier_ev": 5.468, "r2scan_gap_at_one_k_point_ev": 2.267}, "mean_of_all_stacks": {"electron_barrier_ev": 2.256, "hole_barrier_ev": 4.937, "percent_with_a_gap": 93.75}, "partly_crystallised": false, "strongest_bragg_peak_of_the_cations": 0.16, "closest_pair_across_without_hydrogen": {"atoms": "Se–O", "angstrom": 2.98}, "hydrogens_on_no_anion": 0, "oxygens_with_two_or_more_hydrogens": 1, "silicons_with_under_four_anions": 0, "quench_ps": 14.1, "structure_from_learned_potential": {"lattice_angstrom": [[11.424, 0.0, 0.0], [-5.712, 9.894, 0.0], [0.0, 0.0, 28.526]], "sites_fractional": [["W", 0.1521, 0.6436, 0.0416], ["Se", 0.8204, 0.3111, 0.9831], ["Se", 0.82, 0.311, 0.1001], ["W", 0.3204, 0.9773, 0.0418], ["Se", 0.9858, 0.6441, 0.9833], ["Se", 0.9858, 0.6439, 0.0998], ["W", 0.1543, 0.1444, 0.0423], ["Se", 0.8198, 0.811, 0.9833], ["Se", 0.8201, 0.8115, 0.1001], ["W", 0.3206, 0.4771, 0.0422], ["Se", 0.9886, 0.1453, 0.9837], ["Se", 0.9865, 0.1442, 0.1], ["W", 0.4874, 0.8109, 0.0412], ["Se", 0.154, 0.4779, 0.9843], ["Se", 0.1532, 0.4781, 0.1002], ["W", 0.488, 0.3108, 0.043], ["Se", 0.1537, 0.9779, 0.9837], ["Se", 0.1534, 0.9765, 0.1], ["W", 0.6535, 0.6445, 0.0419], ["Se", 0.3223, 0.3103, 0.985], ["Se", 0.3203, 0.3107, 0.1011], ["W", 0.82, 0.9777, 0.0416], ["Se", 0.4861, 0.6426, 0.9834], ["Se", 0.487, 0.6451, 0.1001], ["W", 0.6538, 0.1444, 0.0417], ["Se", 0.3199, 0.8106, 0.9831], ["Se", 0.3192, 0.8089, 0.0987], ["W", 0.8193, 0.4771, 0.0418], ["Se", 0.4871, 0.1449, 0.9838], ["Se", 0.487, 0.1425, 0.1004], ["W", 0.9859, 0.8106, 0.0418], ["Se", 0.6523, 0.4769, 0.9838], ["Se", 0.6547, 0.4789, 0.1007], ["W", 0.9867, 0.3113, 0.0419], ["Se", 0.6542, 0.9782, 0.9831], ["Se", 0.6529, 0.9773, 0.0999], ["O", 0.9957, 0.999, 0.4922], ["O", 0.2518, 0.1806, 0.6795], ["O", 0.3566, 0.6665, 0.6101], ["O", 0.2682, 0.4182, 0.3813], ["Hf", 0.5791, 0.6208, 0.7346], ["Si", 0.6824, 0.9046, 0.311], ["Si", 0.3951, 0.1467, 0.2706], ["O", 0.4405, 0.0813, 0.414], ["Si", 0.5112, 0.4254, 0.8398], ["O", 0.7048, 0.2163, 0.8494], ["O", 0.831, 0.007, 0.3315], ["Si", 0.407, 0.2266, 0.6626], ["Hf", 0.0856, 0.1804, 0.6985], ["O", 0.0434, 0.0217, 0.4022], ["O", 0.5404, 0.6481, 0.5657], ["O", 0.6665, 0.4675, 0.8499], ["Si", 0.8144, 0.9778, 0.6365], ["O", 0.8542, 0.6807, 0.352], ["O", 0.0146, 0.2235, 0.846], ["Si", 0.2628, 0.7774, 0.3215], ["O", 0.7522, 0.0693, 0.6197], ["Si", 0.968, 0.6362, 0.3593], ["O", 0.2282, 0.7453, 0.7898], ["O", 0.0703, 0.3399, 0.685], ["O", 0.1738, 0.0691, 0.8243], ["O", 0.9814, 0.0725, 0.6399], ["O", 0.2711, 0.5867, 0.6954], ["Si", 0.2616, 0.8737, 0.2265], ["O", 0.1929, 0.3133, 0.4655], ["O", 0.0003, 0.6339, 0.4143], ["Hf", 0.3698, 0.9413, 0.4644], ["O", 0.5083, 0.9524, 0.7853], ["O", 0.7964, 0.0118, 0.8024], ["O", 0.1532, 0.5077, 0.4476], ["O", 0.4397, 0.3942, 0.4339], ["O", 0.4149, 0.2636, 0.8511], ["O", 0.0124, 0.2811, 0.3981], ["O", 0.9027, 0.8876, 0.8555], ["O", 0.7742, 0.7206, 0.7343], ["Hf", 0.6982, 0.1024, 0.7968], ["Hf", 0.9893, 0.049, 0.8136], ["Si", 0.0996, 0.5908, 0.7837], ["O", 0.2321, 0.9198, 0.6351], ["O", 0.4623, 0.5329, 0.8556], ["O", 0.2665, 0.7703, 0.2648], ["O", 0.3163, 0.6832, 0.3447], ["O", 0.3449, 0.98, 0.8382], ["Si", 0.191, 0.5801, 0.4983], ["O", 0.9656, 0.5621, 0.8132], ["Si", 0.3806, 0.5798, 0.5702], ["Si", 0.3865, 0.9606, 0.6442], ["O", 0.5111, 0.4341, 0.7792], ["O", 0.3994, 0.0664, 0.5206], ["O", 0.5269, 0.4954, 0.3487], ["O", 0.3643, 0.9299, 0.3373], ["O", 0.4485, 0.1107, 0.6697], ["Si", 0.329, 0.1124, 0.8231], ["O", 0.9011, 0.3125, 0.5886], ["O", 0.3905, 0.9284, 0.1913], ["O", 0.1886, 0.722, 0.4858], ["Si", 0.5195, 0.3053, 0.7529], ["O", 0.8607, 0.1018, 0.5358], ["O", 0.518, 0.6835, 0.6819], ["Si", 0.7941, 0.1625, 0.5721], ["O", 0.3969, 0.1622, 0.7702], ["Si", 0.9905, 0.4738, 0.5862], ["O", 0.401, 0.1665, 0.3272], ["O", 0.7336, 0.493, 0.2757], ["Hf", 0.6908, 0.6124, 0.3137], ["O", 0.786, 0.2813, 0.2768], ["O", 0.3987, 0.8186, 0.4226], ["O", 0.6104, 0.1374, 0.3423], ["Si", 0.8478, 0.9912, 0.4974], ["O", 0.1934, 0.1401, 0.581], ["O", 0.4366, 0.2942, 0.6116], ["O", 0.2679, 0.0049, 0.2523], ["O", 0.4655, 0.9732, 0.5967], ["O", 0.6376, 0.79, 0.875], ["Si", 0.1099, 0.4974, 0.6859], ["O", 0.0816, 0.5065, 0.5393], ["Si", 0.3233, 0.2878, 0.5743], ["Si", 0.9035, 0.6687, 0.5522], ["O", 0.6793, 0.7705, 0.2897], ["Si", 0.0309, 0.3145, 0.8], ["O", 0.476, 0.6401, 0.4056], ["Si", 0.054, 0.7184, 0.4617], ["O", 0.0133, 0.8193, 0.5681], ["O", 0.91, 0.4884, 0.3347], ["Si", 0.3922, 0.7034, 0.6648], ["O", 0.2562, 0.1322, 0.4583], ["O", 0.9593, 0.5232, 0.2423], ["O", 0.4059, 0.8503, 0.6751], ["O", 0.1242, 0.7907, 0.1962], ["O", 0.6637, 0.3201, 0.7649], ["O", 0.5304, 0.1384, 0.2552], ["O", 0.131, 0.8826, 0.4531], ["O", 0.2141, 0.3678, 0.9047], ["O", 0.3939, 0.2746, 0.2466], ["O", 0.1107, 0.7396, 0.3353], ["O", 0.7771, 0.9196, 0.6897], ["O", 0.5077, 0.3478, 0.6996], ["O", 0.6542, 0.0019, 0.2752], ["O", 0.5393, 0.6984, 0.7863], ["O", 0.6641, 0.1616, 0.5504], ["O", 0.4057, 0.7576, 0.8481], ["O", 0.3853, 0.3208, 0.5218], ["O", 0.8056, 0.0194, 0.4466], ["Hf", 0.916, 0.0851, 0.3908], ["O", 0.9857, 0.9919, 0.7417], ["Si", 0.43, 0.4853, 0.3916], ["O", 0.8828, 0.292, 0.783], ["O", 0.3304, 0.6019, 0.5192], ["Si", 0.5093, 0.0361, 0.5447], ["O", 0.0869, 0.2373, 0.7655], ["Si", 0.3709, 0.8589, 0.8149], ["Si", 0.8429, 0.4427, 0.2825], ["Si", 0.6976, 0.7471, 0.5588], ["Si", 0.1549, 0.3815, 0.422], ["O", 0.5049, 0.9295, 0.506], ["O", 0.0714, 0.5306, 0.6351], ["Si", 0.1028, 0.0121, 0.4523], ["Si", 0.8784, 0.8635, 0.709], ["Si", 0.4422, 0.7507, 0.3831], ["Hf", 0.7825, 0.3984, 0.8213], ["Si", 0.3236, 0.2916, 0.4701], ["Hf", 0.0922, 0.9593, 0.6154], ["O", 0.7705, 0.8521, 0.6018], ["O", 0.0516, 0.5484, 0.729], ["O", 0.93, 0.6565, 0.4968], ["Si", 0.5104, 0.6981, 0.8424], ["O", 0.9653, 0.8471, 0.6685], ["O", 0.9025, 0.5469, 0.5805], ["O", 0.7538, 0.644, 0.5569], ["O", 0.1372, 0.4765, 0.803], ["Si", 0.6493, 0.1392, 0.2874], ["O", 0.7367, 0.8394, 0.5125], ["O", 0.3062, 0.4209, 0.5859], ["O", 0.5763, 0.857, 0.3541], ["Si", 0.4533, 0.0804, 0.3588], ["H", 0.0368, 0.5114, 0.2441], ["H", 0.3731, 0.268, 0.2137], ["H", 0.472, 0.0003, 0.2052], ["H", 0.0567, 0.7055, 0.2097], ["H", 0.2875, 0.4299, 0.8851], ["H", 0.7318, 0.8166, 0.8672], ["H", 0.1384, 0.3118, 0.8838], ["H", 0.9541, 0.8504, 0.869]]}, "structure_after_r2scan": {"lattice_angstrom": [[11.424, 0.0, 0.0], [-5.712, 9.894, 0.0], [0.0, 0.0, 28.526]], "sites_fractional": [["W", 0.0974, 0.5976, 0.0327], ["Se", 0.7644, 0.2647, 0.9745], ["Se", 0.7648, 0.265, 0.0915], ["W", 0.2645, 0.931, 0.0332], ["Se", 0.9306, 0.5979, 0.9742], ["Se", 0.9315, 0.5978, 0.0915], ["W", 0.0977, 0.0972, 0.0335], ["Se", 0.7645, 0.7643, 0.9747], ["Se", 0.7645, 0.7648, 0.0916], ["W", 0.2645, 0.4308, 0.033], ["Se", 0.9317, 0.0977, 0.9744], ["Se", 0.9306, 0.0977, 0.0917], ["W", 0.4311, 0.7651, 0.033], ["Se", 0.0977, 0.4306, 0.9744], ["Se", 0.0977, 0.4313, 0.0914], ["W", 0.4313, 0.2642, 0.0336], ["Se", 0.0981, 0.9315, 0.9746], ["Se", 0.098, 0.9307, 0.092], ["W", 0.5977, 0.5979, 0.0332], ["Se", 0.2647, 0.2629, 0.9753], ["Se", 0.2644, 0.2645, 0.092], ["W", 0.7642, 0.9313, 0.033], ["Se", 0.4311, 0.5984, 0.9747], ["Se", 0.431, 0.5982, 0.0916], ["W", 0.5978, 0.098, 0.0332], ["Se", 0.2646, 0.7649, 0.9743], ["Se", 0.2633, 0.7631, 0.0913], ["W", 0.7644, 0.4315, 0.033], ["Se", 0.4311, 0.098, 0.9746], ["Se", 0.4313, 0.0978, 0.0918], ["W", 0.9314, 0.7645, 0.0332], ["Se", 0.5965, 0.4305, 0.9747], ["Se", 0.5984, 0.4318, 0.0918], ["W", 0.9311, 0.2644, 0.033], ["Se", 0.5978, 0.9321, 0.9744], ["Se", 0.5975, 0.9312, 0.0918], ["O", 0.008, 0.0078, 0.495], ["O", 0.2681, 0.1913, 0.6823], ["O", 0.3685, 0.6788, 0.6132], ["O", 0.2809, 0.4261, 0.3842], ["Hf", 0.5934, 0.6336, 0.7377], ["Si", 0.695, 0.9123, 0.3136], ["Si", 0.4048, 0.1508, 0.271], ["O", 0.4503, 0.0903, 0.4154], ["Si", 0.5296, 0.4431, 0.8439], ["O", 0.7206, 0.2233, 0.852], ["O", 0.8429, 0.0171, 0.3345], ["Si", 0.4243, 0.2404, 0.666], ["Hf", 0.1039, 0.1937, 0.7026], ["O", 0.0569, 0.0378, 0.4049], ["O", 0.5585, 0.6662, 0.5715], ["O", 0.6839, 0.4782, 0.8525], ["Si", 0.8335, 0.9931, 0.639], ["O", 0.8654, 0.6864, 0.3547], ["O", 0.0202, 0.2314, 0.8488], ["Si", 0.274, 0.784, 0.3222], ["O", 0.7696, 0.0833, 0.6222], ["Si", 0.9799, 0.642, 0.3611], ["O", 0.2411, 0.7571, 0.7925], ["O", 0.0883, 0.3531, 0.6884], ["O", 0.1898, 0.0867, 0.8272], ["O", 0.9996, 0.0877, 0.6433], ["O", 0.2861, 0.6011, 0.6986], ["Si", 0.2626, 0.8744, 0.2266], ["O", 0.2067, 0.3242, 0.4688], ["O", 0.0146, 0.6426, 0.4164], ["Hf", 0.3836, 0.952, 0.4659], ["O", 0.5212, 0.964, 0.7878], ["O", 0.8143, 0.0246, 0.7993], ["O", 0.1715, 0.521, 0.451], ["O", 0.453, 0.4044, 0.437], ["O", 0.434, 0.2794, 0.8537], ["O", 0.0251, 0.295, 0.4019], ["O", 0.9152, 0.9009, 0.8587], ["O", 0.7889, 0.7351, 0.7377], ["Hf", 0.713, 0.1126, 0.7986], ["Hf", 0.0034, 0.0612, 0.8171], ["Si", 0.1126, 0.6026, 0.787], ["O", 0.2485, 0.9344, 0.637], ["O", 0.5036, 0.5656, 0.859], ["O", 0.2798, 0.7791, 0.2658], ["O", 0.3285, 0.6911, 0.3464], ["O", 0.3587, 0.9939, 0.8405], ["Si", 0.2097, 0.5955, 0.5013], ["O", 0.9789, 0.5733, 0.8164], ["Si", 0.3976, 0.5954, 0.5736], ["Si", 0.4028, 0.9738, 0.6462], ["O", 0.5275, 0.4506, 0.7826], ["O", 0.4129, 0.0763, 0.5226], ["O", 0.5412, 0.5059, 0.352], ["O", 0.3734, 0.9352, 0.3397], ["O", 0.4666, 0.1244, 0.671], ["Si", 0.345, 0.1282, 0.8265], ["O", 0.9171, 0.3261, 0.5897], ["O", 0.3784, 0.918, 0.1867], ["O", 0.204, 0.7358, 0.488], ["Si", 0.5349, 0.3204, 0.7572], ["O", 0.8757, 0.1139, 0.538], ["O", 0.5333, 0.696, 0.6843], ["Si", 0.8094, 0.1751, 0.5743], ["O", 0.4099, 0.1772, 0.7728], ["Si", 0.0074, 0.4875, 0.5891], ["O", 0.4094, 0.1706, 0.3279], ["O", 0.7442, 0.4977, 0.279], ["Hf", 0.7037, 0.6193, 0.3158], ["O", 0.7966, 0.2851, 0.2795], ["O", 0.4091, 0.8275, 0.4244], ["O", 0.6195, 0.1424, 0.3439], ["Si", 0.8609, 0.0023, 0.4996], ["O", 0.2083, 0.1541, 0.5841], ["O", 0.4519, 0.3088, 0.6149], ["O", 0.2782, 0.0102, 0.2523], ["O", 0.4804, 0.9835, 0.5983], ["O", 0.6592, 0.8308, 0.8722], ["Si", 0.1249, 0.5096, 0.6895], ["O", 0.1019, 0.5235, 0.5428], ["Si", 0.3388, 0.3014, 0.5775], ["Si", 0.9203, 0.6828, 0.5546], ["O", 0.6944, 0.779, 0.2928], ["Si", 0.0429, 0.3251, 0.8029], ["O", 0.4856, 0.6486, 0.4089], ["Si", 0.0683, 0.7295, 0.4633], ["O", 0.0307, 0.8333, 0.5704], ["O", 0.9206, 0.4934, 0.3374], ["Si", 0.4076, 0.7166, 0.668], ["O", 0.2688, 0.142, 0.4619], ["O", 0.9675, 0.5244, 0.2444], ["O", 0.4226, 0.8645, 0.6774], ["O", 0.1164, 0.7912, 0.202], ["O", 0.6778, 0.3322, 0.769], ["O", 0.5406, 0.1431, 0.2565], ["O", 0.1418, 0.8929, 0.454], ["O", 0.2642, 0.3925, 0.8849], ["O", 0.4048, 0.2812, 0.2488], ["O", 0.1214, 0.7448, 0.3366], ["O", 0.7928, 0.932, 0.6915], ["O", 0.5231, 0.3605, 0.7032], ["O", 0.6647, 0.0065, 0.2774], ["O", 0.5508, 0.714, 0.7871], ["O", 0.6786, 0.1732, 0.5527], ["O", 0.4179, 0.7692, 0.8504], ["O", 0.4002, 0.3319, 0.5249], ["O", 0.8202, 0.0319, 0.4488], ["Hf", 0.9289, 0.0993, 0.393], ["O", 0.0031, 0.0053, 0.744], ["Si", 0.443, 0.4951, 0.3945], ["O", 0.8961, 0.3033, 0.7845], ["O", 0.3502, 0.6195, 0.5222], ["Si", 0.5239, 0.0474, 0.5464], ["O", 0.103, 0.2506, 0.7689], ["Si", 0.384, 0.8717, 0.8178], ["Si", 0.8531, 0.4464, 0.285], ["Si", 0.715, 0.7618, 0.5617], ["Si", 0.1693, 0.393, 0.4252], ["O", 0.5218, 0.9432, 0.5071], ["O", 0.0845, 0.5408, 0.6385], ["Si", 0.1152, 0.0234, 0.4546], ["Si", 0.894, 0.8768, 0.712], ["Si", 0.4532, 0.7591, 0.385], ["Hf", 0.7976, 0.4075, 0.8258], ["Si", 0.3372, 0.302, 0.4733], ["Hf", 0.107, 0.9723, 0.6184], ["O", 0.7955, 0.8708, 0.603], ["O", 0.0655, 0.5603, 0.732], ["O", 0.9461, 0.6697, 0.4992], ["Si", 0.5308, 0.7197, 0.844], ["O", 0.9808, 0.8599, 0.6711], ["O", 0.9202, 0.5615, 0.583], ["O", 0.7702, 0.658, 0.5592], ["O", 0.1491, 0.4872, 0.8059], ["Si", 0.6581, 0.1431, 0.2888], ["O", 0.7484, 0.8507, 0.5146], ["O", 0.3233, 0.4358, 0.5882], ["O", 0.5892, 0.8648, 0.357], ["Si", 0.4625, 0.0867, 0.3599], ["H", 0.0309, 0.4936, 0.2392], ["H", 0.3751, 0.2754, 0.217], ["H", 0.4686, 0.9831, 0.1966], ["H", 0.0568, 0.7005, 0.2134], ["H", 0.2638, 0.4765, 0.8859], ["H", 0.7512, 0.8439, 0.8687], ["H", 0.1695, 0.3247, 0.8807], ["H", 0.9586, 0.8599, 0.8753]]}, "definitions": "The barrier for holes is the channel's valence edge less the insulator's, and that for electrons is the insulator's conduction edge less the channel's. By our own rule, the glass's valence edge passes over one filled level for every 20 anions, which in oxides usually puts it 0.2 to 0.7 eV under the highest, and with nitrogen can put it further. Its conduction edge passes over up to as many empty levels that are spread over fewer than ten atoms.", "run_times": ["r²SCAN and HSE06 on the channel in our DFT code, 2 runs (3 to 12 atoms): 24 to 45 s each on 16 vCPUs (AMD EPYC, Intel Xeon).", "melt, quench and vibrations of the glass with PET-MAD, 6 runs (105 atoms): 878 to 936 s each on 4 vCPUs (Intel Xeon).", "r²SCAN relaxation of the glass in our DFT code, 6 runs (105 atoms): 92 to 231 s each on 16 vCPUs (AMD EPYC, Intel Xeon).", "levels of the glass in our DFT code, once with HSE06 and twice with dielectric-dependent PBE0, 6 runs (105 atoms): 227 to 608 s each on 16 vCPUs (AMD EPYC, Intel Xeon).", "melt and quench of the film with PET-MAD, 16 runs (147 atoms): 2,229 to 2,864 s each on 4 vCPUs (AMD EPYC).", "relaxation of the sheet on the film with PET-MAD and D3, 16 runs (183 atoms): 374 to 1,262 s each on 4 vCPUs (AMD EPYC).", "r²SCAN+rVV10 relaxation of the stack in our DFT code, 16 runs (183 atoms): 107 to 355 s each on 16 vCPUs (AMD EPYC, Intel Xeon)."]}